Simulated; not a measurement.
{"formula": "Mg2Rh3Ge", "space_group": "P-3m1", "property": "orbital make-up of the electronic states", "method": {"name": "r²SCAN, with Löwdin's projections of the states", "program": "our DFT code", "known_error": "In our tests on 61 crystals, our DFT code and VASP agreed within 0.05 eV on a centre and 1 point on a share nine times in ten, but another choice of orbitals often changes a share by 10 to 60% of itself, and typically moves a centre by 0.1 eV, or by 0.3 for an early metal's d and 0.7 for a metal's p."}, "notes": ["Our DFT code projects the states on free atoms' orbitals, made orthogonal by Löwdin's method, and our own script averages over energy, so counts and shares are approximate.", "A shell's centre is the mean energy of the middle 80% of its filled states, over all its element's atoms, and its marks are the means around their 10% and 90% points. Its count includes its share of the bonds, so a formally empty shell has one too.", "Energies are from the Fermi level, and states are counted down to −12 eV, or −17 for Ge 4s and Ge 4p. A shell may have gaps between its marks, so its centre is a mean and needn't be a level. Weight in a distant band can pull a mark far out, and the centre too.", "Densities of states are of both spins, and are converged to about 5%, except beside narrow peaks and in dips. Those at the Fermi level are averaged over about 0.1 eV, so beside a steep edge they take in its tail.", "The rest of the states lies in shells that aren't named, such as most elements' outer s, or in no orbital, as between the atoms. Most metals' empty p shells aren't projected on, so their neighbours' counts and shares take in part of that weight."], "values": {"filled_shells": {"Rh 4d": {"electrons_per_atom": 8.7, "centre_eV": -2.47, "lower_mark_eV": -4.5, "upper_mark_eV": -1.1}, "Ge 4s": {"electrons_per_atom": 1.4, "centre_eV": -9.68, "lower_mark_eV": -10.5, "upper_mark_eV": -5.2}, "Ge 4p": {"electrons_per_atom": 3.0, "centre_eV": -4.28, "lower_mark_eV": -6.0, "upper_mark_eV": -1.3}}, "states_at_the_fermi_level_per_eV_per_atom": 0.22, "mean_states_per_eV_per_atom_in_ranges_from_the_fermi_level": {"−1.5 to 0 eV": 0.76, "−0.3 to 0 eV": 0.24, "0 to 0.3 eV": 0.2, "0 to 1.5 eV": 0.33}, "shares_at_the_fermi_level_percent": {"Rh 4d": 71, "Ge 4p": 9, "Ge 4s": 2, "the rest": 17}, "states_at_the_fermi_level_per_eV_per_atom_of_its_element": {"Rh 4d": 0.32, "Ge 4s": 0.033, "Ge 4p": 0.12}}, "structure": {"cell": {"a": 4.307, "c": 5.247}, "sites": [["Mg", "2d", "1/3", "2/3", 0.1565], ["Rh", "1a", 0, 0, 0], ["Rh", "2d", "1/3", "2/3", 0.652], ["Ge", "1b", 0, 0, 0.5]], "relaxed_in": "r²SCAN", "starting_structure": "a calculated one from the Open Quantum Materials Database"}, "ground_state": {"method": "r²SCAN", "program": "our DFT code", "energy_above_hull_meV_per_atom": 0, "magnetic_order": "none"}, "notes_on_the_results": {"notes": ["Within 1.5 eV of the Fermi level the density of states, per eV and atom and averaged over about 0.1 eV, is highest (1.66) at the lower end of that range. Within 1.5 eV of the Fermi level it is lowest (0.15) at +0.40 eV."]}, "run_times": {"this_property": ["Our DFT code, r²SCAN single point with density of states (6 atoms, 700 k-points, 4,212-point k-mesh for the density of states): 11 s on 16 vCPUs (AMD EPYC)."]}}